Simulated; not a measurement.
{"material": "β-AlIn₀.₅Ga₀.₅O₃/β-Ga₂O₃ on β-AlIn₀.₅Ga₀.₅O₃(−201)", "family": "junctions of β-Ga₂O₃'s alloys", "design": {"substrate": "beta-AlIn0.5Ga0.5O3", "face": "-201", "first": "beta-AlIn0.5Ga0.5O3", "second": "beta-Ga2O3"}, "junction": "β-AlIn₀.₅Ga₀.₅O₃/β-Ga₂O₃ on β-AlIn₀.₅Ga₀.₅O₃(−201)", "structure": "β-gallia", "substrate": "β-AlIn₀.₅Ga₀.₅O₃", "face": "(−201)", "method": {"program": "dft", "version": "0.2.0 for most permittivities and relaxations of superlattices", "settings": "PAW at 520 eV. Each layer is relaxed in r²SCAN as a strained bulk crystal. Its band edges are those of a dielectric-dependent hybrid, which is PBE0 with its share of exact exchange set once to the inverse of the layer's electronic permittivity in r²SCAN. r²SCAN adds the shifts from a finer k-mesh and from spin–orbit coupling. The potentials at the atoms of an r²SCAN superlattice line up the two layers, whose middles are held while the interfaces relax, and the barriers are the mean of its two interfaces'."}, "check_against_measurements": {"summary": "The barrier for electrons was compared with 10 measured junctions of β-(Al,Ga)₂O₃ on β-Ga₂O₃ (Bhuiyan et al., 2020, 2021 and 2023; Wakabayashi et al., 2018), each a valence offset from photoemission plus measured gaps, with up to 52% Al, which was rounded to eighths. Its mean error was 0.07 eV in a value and 0.12 eV in a change between two junctions, but nine of the ten come from one laboratory and are uncertain by 0.15 to 0.2 eV, and four are on (100), which isn't offered here since its calculated value depends by up to 0.2 eV on where the alloy's cell is cut. The barrier for holes, on which the type of alignment rests, failed its check, and the face's effect, alloys with In or more Al, other substrates and the gaps are unchecked.", "properties": {"barrier for electrons": {"bar": "met", "least_change_taken_as_resolved": "0.2 eV"}}, "failed": {"barrier for holes": "an error in a change of 0.133 eV, against a bar of 0.06 and 0.125 for predicting no change"}}, "warnings": "An alloy is one small ordered cell, the interfaces are undoped, and the atoms don't vibrate. Whether a layer could be grown, or would relax its strain, separate or take another structure, is untested.", "definitions": "The barrier for electrons is the second layer's conduction edge less the first's, and that for holes is the first's valence edge less the second's. Of the four methods, the last is the result, and the only one that the check against measurements speaks of. The substrate only sets the lattice in the plane. Strain is positive under tension, against a lattice that in an alloy is interpolated linearly between calculated ones.", "barriers_from_the_first_layer_into_the_second_eV": {"r²SCAN": {"electrons": -0.404, "holes": 0.349}, "HSE06": {"electrons": -0.316, "holes": 0.331}, "dielectric-dependent hybrid": {"electrons": -0.407, "holes": 0.137}, "that hybrid with spin–orbit coupling": {"electrons": -0.408, "holes": 0.136}}, "calculated_alignment": "staggered (type II)", "layers": [{"material": "β-AlIn₀.₅Ga₀.₅O₃", "is_an_ordered_model_of_an_alloy": true, "strains_along_the_cell_vectors_in_the_plane_percent": [0.0, 0.0], "principal_strains_in_the_plane_percent": [0.0, 0.0], "strain_along_the_growth_percent": 0.2, "mean_bonds_A": {"In–O": 2.136, "Al–O": 1.977, "Al–O in tetrahedra": 1.792, "Ga–O in tetrahedra": 1.834}, "electronic_permittivity_r2scan": 3.44, "share_of_exact_exchange": 0.291, "orbitals_of_the_edges_r2scan": {"valence": {"O 2p": 0.969, "Al 3p": 0.018}, "conduction": {"O 2s": 0.265, "O 2p": 0.129, "In 5s": 0.237, "In 5p": 0.021, "Al 3s": 0.104, "Al 3p": 0.01, "Ga 4s": 0.231}}, "gap_eV": {"r²SCAN": 2.926, "HSE06": 4.001, "dielectric-dependent hybrid": 5.139, "that hybrid with spin–orbit coupling": 5.141}, "structure_before_relaxing_A": {"symbols": ["O", "O", "O", "O", "O", "O", "O", "O", "O", "O", "O", "O", "In", "Al", "In", "Al", "Al", "Ga", "Al", "Ga"], "cell": [[14.979664, 0.0, 0.0], [0.0, 3.068, 0.0], [3.441288, 0.0, 4.692366]], "positions": [[3.338241, 0.0, 1.018243], [10.828073, 1.534, 1.018243], [13.265103, 0.0, 1.032321], [5.775271, 1.534, 1.032321], [8.341855, 0.0, 1.243477], [15.831686, 1.534, 1.243477], [10.079097, 0.0, 3.448889], [2.589265, 1.534, 3.448889], [5.155849, 0.0, 3.660045], [12.645681, 1.534, 3.660045], [15.08271, 0.0, 3.674123], [7.592879, 1.534, 3.674123], [5.113733, 0.0, 0.028154], [12.603565, 1.534, 0.028154], [13.307218, 0.0, 4.664212], [5.817386, 1.534, 4.664212], [14.95639, 0.0, 1.806561], [7.466558, 1.534, 1.806561], [3.464562, 0.0, 2.885805], [10.954394, 1.534, 2.885805]]}, "structure_after_relaxing_A": {"symbols": ["O", "O", "O", "O", "O", "O", "O", "O", "O", "O", "O", "O", "In", "Al", "In", "Al", "Al", "Ga", "Al", "Ga"], "cell": [[14.979664, 0.0, 0.0], [0.0, 3.068, 0.0], [3.46712, 0.0, 4.701822]], "positions": [[3.122833, -0.0, 1.126587], [11.129963, 1.534, 0.996058], [13.47308, 0.0, 0.896803], [5.738081, 1.534, 1.187698], [8.282079, -0.0, 1.329178], [15.773069, 1.534, 1.268121], [10.164705, 0.0, 3.372644], [2.673715, 1.534, 3.433701], [4.973703, -0.0, 3.805019], [12.708703, 1.534, 3.514124], [15.323951, 0.0, 3.575235], [7.316821, 1.534, 3.705764], [4.995197, -0.0, 0.012228], [12.808947, 1.534, -0.041365], [13.451586, 0.0, 4.689594], [5.637837, 1.534, 4.743187], [15.036113, -0.0, 1.775245], [7.403753, 1.534, 1.857806], [3.410671, 0.0, 2.926577], [11.04303, 1.534, 2.844016]]}}, {"material": "β-Ga₂O₃", "is_an_ordered_model_of_an_alloy": false, "strains_along_the_cell_vectors_in_the_plane_percent": [1.65, 0.95], "principal_strains_in_the_plane_percent": [0.95, 1.65], "strain_along_the_growth_percent": -1.04, "mean_bonds_A": {"Ga–O": 2.01, "Ga–O in tetrahedra": 1.851}, "electronic_permittivity_r2scan": 3.8, "share_of_exact_exchange": 0.263, "orbitals_of_the_edges_r2scan": {"valence": {"O 2p": 0.985, "Ga 3d": 0.011}, "conduction": {"O 2s": 0.315, "O 2p": 0.01, "Ga 4s": 0.666, "Ga 4p": 0.009}}, "gap_eV": {"r²SCAN": 2.871, "HSE06": 4.016, "dielectric-dependent hybrid": 4.868, "that hybrid with spin–orbit coupling": 4.869}, "structure_before_relaxing_A": {"symbols": ["O", "O", "O", "O", "O", "O", "O", "O", "O", "O", "O", "O", "Ga", "Ga", "Ga", "Ga", "Ga", "Ga", "Ga", "Ga"], "cell": [[14.979664, 0.0, 0.0], [0.0, 3.068, 0.0], [3.400155, 0.0, 4.654476]], "positions": [[3.329315, 0.0, 1.010021], [10.819147, 1.534, 1.010021], [13.256053, 0.0, 1.023985], [5.766221, 1.534, 1.023985], [8.330954, 0.0, 1.233436], [15.820786, 1.534, 1.233436], [10.048864, 0.0, 3.42104], [2.559032, 1.534, 3.42104], [5.123765, 0.0, 3.630492], [12.613597, 1.534, 3.630492], [15.050503, 0.0, 3.644455], [7.560671, 1.534, 3.644455], [5.113487, 0.0, 0.027927], [12.603318, 1.534, 0.027927], [13.266332, 0.0, 4.62655], [5.7765, 1.534, 4.62655], [14.940554, 0.0, 1.791973], [7.450722, 1.534, 1.791973], [3.439265, 0.0, 2.862503], [10.929097, 1.534, 2.862503]]}, "structure_after_relaxing_A": {"symbols": ["O", "O", "O", "O", "O", "O", "O", "O", "O", "O", "O", "O", "Ga", "Ga", "Ga", "Ga", "Ga", "Ga", "Ga", "Ga"], "cell": [[14.979664, 0.0, 0.0], [0.0, 3.068, 0.0], [3.463135, 0.0, 4.64174]], "positions": [[3.358574, -0.0, 1.010619], [10.848406, 1.534, 1.010619], [13.294689, -0.0, 1.004916], [5.804858, 1.534, 1.004916], [8.350883, -0.0, 1.218368], [15.840715, 1.534, 1.218368], [10.091916, -0.0, 3.423372], [2.602084, 1.534, 3.423372], [5.14811, 0.0, 3.636825], [12.637942, 1.534, 3.636825], [15.084225, -0.0, 3.631121], [7.594393, 1.534, 3.631121], [5.114755, -0.0, 0.016425], [12.604587, 1.534, 0.016425], [13.328044, -0.0, 4.625316], [5.838212, 1.534, 4.625316], [14.971651, -0.0, 1.763555], [7.481819, 1.534, 1.763555], [3.471148, 0.0, 2.878185], [10.96098, 1.534, 2.878185]]}}], "superlattice": {"thicknesses_A": {"β-AlIn₀.₅Ga₀.₅O₃": 14.1, "β-Ga₂O₃": 13.9}, "atoms_held": [1, 4, 7, 10, 13, 16, 19, 22, 25, 28, 31, 34, 37, 40, 43, 46, 49, 52, 55, 58, 61, 64, 67, 70, 73, 76, 79, 82, 85, 88, 91, 94, 97, 100, 103, 106, 109, 112, 115, 118], "structure_before_relaxing_A": {"symbols": ["O", "O", "O", "O", "O", "O", "O", "O", "O", "O", "O", "O", "O", "O", "O", "O", "O", "O", "O", "O", "O", "O", "O", "O", "O", "O", "O", "O", "O", "O", "O", "O", "O", "O", "O", "O", "In", "In", "In", "Al", "Al", "Al", "In", "In", "In", "Al", "Al", "Al", "Al", "Al", "Al", "Ga", "Ga", "Ga", "Al", "Al", "Al", "Ga", "Ga", "Ga", "O", "O", "O", "O", "O", "O", "O", "O", "O", "O", "O", "O", "O", "O", "O", "O", "O", "O", "O", "O", "O", "O", "O", "O", "O", "O", "O", "O", "O", "O", "O", "O", "O", "O", "O", "O", "Ga", "Ga", "Ga", "Ga", "Ga", "Ga", "Ga", "Ga", "Ga", "Ga", "Ga", "Ga", "Ga", "Ga", "Ga", "Ga", "Ga", "Ga", "Ga", "Ga", "Ga", "Ga", "Ga", "Ga"], "cell": [[14.979664, 0.0, 0.0], [0.0, 3.068, 0.0], [5.811101, 0.0, 28.030686]], "positions": [[3.122833, 0.0, 1.126587], [6.589953, 0.0, 5.828409], [10.057073, 0.0, 10.530231], [11.129963, 1.534, 0.996058], [14.597083, 1.534, 5.69788], [3.084539, 1.534, 10.399702], [13.47308, 0.0, 0.896803], [1.960536, 0.0, 5.598625], [5.427656, 0.0, 10.300447], [5.738081, 1.534, 1.187698], [9.205201, 1.534, 5.88952], [12.672321, 1.534, 10.591342], [8.282079, 0.0, 1.329178], [11.749199, 0.0, 6.031], [15.216319, 0.0, 10.732822], [0.793405, 1.534, 1.268121], [4.260525, 1.534, 5.969943], [7.727645, 1.534, 10.671765], [10.164705, 0.0, 3.372644], [13.631825, 0.0, 8.074466], [17.098945, 0.0, 12.776288], [2.673715, 1.534, 3.433701], [6.140835, 1.534, 8.135523], [9.607955, 1.534, 12.837345], [4.973703, 0.0, 3.805019], [8.440823, 0.0, 8.506841], [11.907943, 0.0, 13.208663], [12.708703, 1.534, 3.514124], [16.175823, 1.534, 8.215946], [4.663279, 1.534, 12.917768], [15.323951, 0.0, 3.575235], [3.811407, 0.0, 8.277057], [7.278527, 0.0, 12.978879], [7.316821, 1.534, 3.705764], [10.783941, 1.534, 8.407586], [14.251061, 1.534, 13.109408], [4.995197, 0.0, 0.012228], [8.462317, 0.0, 4.71405], [11.929437, 0.0, 9.415872], [18.620048, 1.534, 27.989321], [1.296403, 1.534, 4.660457], [4.763523, 1.534, 9.362279], [13.451586, 0.0, 4.689594], [16.918706, 0.0, 9.391416], [5.406162, 0.0, 14.093238], [5.637837, 1.534, 4.743187], [9.104957, 1.534, 9.445009], [12.572077, 1.534, 14.146831], [15.036113, 0.0, 1.775245], [3.523569, 0.0, 6.477067], [6.990689, 0.0, 11.178889], [7.403753, 1.534, 1.857806], [10.870873, 1.534, 6.559628], [14.337993, 1.534, 11.26145], [3.410671, 0.0, 2.926577], [6.877791, 0.0, 7.628399], [10.344911, 0.0, 12.330221], [11.04303, 1.534, 2.844016], [14.51015, 1.534, 7.545838], [2.997606, 1.534, 12.24766], [13.759934, 0.0, 15.116085], [17.223069, 0.0, 19.757825], [5.70654, 0.0, 24.399565], [6.270102, 1.534, 15.116085], [9.733237, 1.534, 19.757825], [13.196372, 1.534, 24.399565], [8.716385, 0.0, 15.110382], [12.17952, 0.0, 19.752122], [15.642655, 0.0, 24.393862], [16.206218, 1.534, 15.110382], [4.689689, 1.534, 19.752122], [8.152824, 1.534, 24.393862], [3.772579, 0.0, 15.323834], [7.235714, 0.0, 19.965574], [10.698849, 0.0, 24.607314], [11.262411, 1.534, 15.323834], [14.725546, 1.534, 19.965574], [18.188681, 1.534, 24.607314], [5.513612, 0.0, 17.528838], [8.976747, 0.0, 22.170578], [12.439882, 0.0, 26.812318], [13.003444, 1.534, 17.528838], [16.466579, 1.534, 22.170578], [19.929714, 1.534, 26.812318], [15.54947, 0.0, 17.742291], [19.012605, 0.0, 22.384031], [7.496076, 0.0, 27.025771], [8.059638, 1.534, 17.742291], [11.522773, 1.534, 22.384031], [14.985908, 1.534, 27.025771], [10.505921, 0.0, 17.736587], [13.969056, 0.0, 22.378327], [17.432191, 0.0, 27.020067], [17.995753, 1.534, 17.736587], [6.479224, 1.534, 22.378327], [9.942359, 1.534, 27.020067], [15.516115, 0.0, 14.121891], [3.999586, 0.0, 18.763631], [7.462721, 0.0, 23.405371], [8.026283, 1.534, 14.121891], [11.489418, 1.534, 18.763631], [14.952553, 1.534, 23.405371], [8.74974, 0.0, 18.730782], [12.212875, 0.0, 23.372522], [15.67601, 0.0, 28.014262], [16.239572, 1.534, 18.730782], [19.702707, 1.534, 23.372522], [8.186178, 1.534, 28.014262], [10.393347, 0.0, 15.869021], [13.856482, 0.0, 20.510761], [17.319617, 0.0, 25.152501], [17.883179, 1.534, 15.869021], [6.36665, 1.534, 20.510761], [9.829785, 1.534, 25.152501], [13.872508, 0.0, 16.983651], [17.335643, 0.0, 21.625391], [5.819114, 0.0, 26.267131], [6.382676, 1.534, 16.983651], [9.845811, 1.534, 21.625391], [13.308946, 1.534, 26.267131]]}, "structure_after_relaxing_A": {"symbols": ["O", "O", "O", "O", "O", "O", "O", "O", "O", "O", "O", "O", "O", "O", "O", "O", "O", "O", "O", "O", "O", "O", "O", "O", "O", "O", "O", "O", "O", "O", "O", "O", "O", "O", "O", "O", "In", "In", "In", "Al", "Al", "Al", "In", "In", "In", "Al", "Al", "Al", "Al", "Al", "Al", "Ga", "Ga", "Ga", "Al", "Al", "Al", "Ga", "Ga", "Ga", "O", "O", "O", "O", "O", "O", "O", "O", "O", "O", "O", "O", "O", "O", "O", "O", "O", "O", "O", "O", "O", "O", "O", "O", "O", "O", "O", "O", "O", "O", "O", "O", "O", "O", "O", "O", "Ga", "Ga", "Ga", "Ga", "Ga", "Ga", "Ga", "Ga", "Ga", "Ga", "Ga", "Ga", "Ga", "Ga", "Ga", "Ga", "Ga", "Ga", "Ga", "Ga", "Ga", "Ga", "Ga", "Ga"], "cell": [[14.979664, 0.0, 0.0], [0.0, 3.068, 0.0], [5.811101, 0.0, 28.030686]], "positions": [[3.21702, 0.0, 1.158924], [6.589953, 0.0, 5.828409], [10.060313, 0.0, 10.517243], [10.979686, 1.534, 0.980274], [14.597083, 1.534, 5.69788], [3.050852, 1.534, 10.439291], [13.387725, -0.0, 0.967868], [1.960536, 0.0, 5.598625], [5.412886, 0.0, 10.284062], [5.859181, 1.534, 1.176622], [9.205201, 1.534, 5.88952], [12.680912, 1.534, 10.611766], [8.456004, 0.0, 1.284066], [11.749199, 0.0, 6.031], [15.195924, 0.0, 10.679727], [0.732602, 1.534, 1.285678], [4.260525, 1.534, 5.969943], [7.725384, 1.534, 10.673511], [10.1851, -0.0, 3.42574], [13.631825, 0.0, 8.074466], [16.92502, -0.0, 12.8214], [2.675976, 1.534, 3.431955], [6.140835, 1.534, 8.135523], [9.668758, 1.534, 12.819788], [4.988474, -0.0, 3.821404], [8.440823, 0.0, 8.506841], [11.993299, 0.0, 13.137598], [12.700112, 1.534, 3.493701], [16.175823, 1.534, 8.215946], [4.542179, 1.534, 12.928845], [15.320711, -0.0, 3.588223], [3.811407, 0.0, 8.277057], [7.184339, -0.0, 12.946543], [7.350508, 1.534, 3.666175], [10.783941, 1.534, 8.407586], [14.401338, 1.534, 13.125192], [5.092165, 0.0, 0.006852], [8.462317, 0.0, 4.71405], [11.947132, 0.0, 9.416913], [18.502244, 1.534, 28.083343], [1.296403, 1.534, 4.660457], [4.745563, 1.534, 9.362045], [13.433891, -0.0, 4.688553], [16.918706, 0.0, 9.391416], [5.309195, -0.0, 14.098615], [5.655797, 1.534, 4.743421], [9.104957, 1.534, 9.445009], [12.689881, 1.534, 14.052809], [14.976986, -0.0, 1.807525], [3.523569, 0.0, 6.477067], [6.967797, 0.0, 11.142702], [7.548953, 1.534, 1.804313], [10.870873, 1.534, 6.559628], [14.366702, 1.534, 11.272217], [3.433563, -0.0, 2.962764], [6.877791, 0.0, 7.628399], [10.404038, 0.0, 12.297941], [11.014322, 1.534, 2.83325], [14.51015, 1.534, 7.545838], [2.852407, 1.534, 12.301154], [13.654691, -0.0, 15.083466], [17.223069, 0.0, 19.757825], [5.698977, -0.0, 24.41014], [6.426777, 1.534, 15.146263], [9.733237, 1.534, 19.757825], [13.2149, 1.534, 24.37129], [8.804978, 0.0, 15.027683], [12.17952, 0.0, 19.752122], [15.647539, -0.0, 24.418105], [16.0886, 1.534, 15.097055], [4.689688, 1.534, 19.752122], [8.133832, 1.534, 24.377701], [3.592461, -0.0, 15.365467], [7.235714, 0.0, 19.965574], [10.706787, -0.0, 24.638376], [11.321154, 1.534, 15.317632], [14.725546, 1.534, 19.965574], [18.179429, 1.534, 24.59502], [5.505674, 0.0, 17.497776], [8.976747, 0.0, 22.170578], [12.62, 0.0, 26.770685], [13.012696, 1.534, 17.541132], [16.466579, 1.534, 22.170578], [19.870971, 1.534, 26.81852], [15.544586, 0.0, 17.718047], [19.012605, 0.0, 22.384031], [7.407483, -0.0, 27.108469], [8.078629, 1.534, 17.758451], [11.522772, 1.534, 22.384031], [15.103524, 1.534, 27.039097], [10.513484, 0.0, 17.726013], [13.969056, 0.0, 22.378327], [17.537434, 0.0, 27.052687], [17.977225, 1.534, 17.764863], [6.479224, 1.534, 22.378327], [9.785684, 1.534, 26.989889], [15.404363, -0.0, 14.115744], [3.999586, 0.0, 18.763631], [7.44415, -0.0, 23.400468], [8.150516, 1.534, 14.014889], [11.489418, 1.534, 18.763631], [14.967047, 1.534, 23.399543], [8.768311, 0.0, 18.735684], [12.212875, 0.0, 23.372522], [15.787762, 0.0, 28.020408], [16.225078, 1.534, 18.736609], [19.702707, 1.534, 23.372522], [8.061945, 1.534, 28.121264], [10.447145, 0.0, 15.845938], [13.856482, 0.0, 20.510761], [17.337746, -0.0, 25.190173], [17.729996, 1.534, 15.918404], [6.36665, 1.534, 20.510761], [9.797988, 1.534, 25.129185], [13.854379, 0.0, 16.945979], [17.335643, 0.0, 21.625391], [5.765316, -0.0, 26.290215], [6.414473, 1.534, 17.006967], [9.845811, 1.534, 21.625391], [13.462129, 1.534, 26.217748]]}}, "run_times": ["r²SCAN relaxation of a strained layer in the DFT code, 2 runs (20 atoms): 29 to 43 s each on 16 vCPUs (AMD EPYC, Intel Xeon).", "r²SCAN bands and permittivity of a strained layer in the DFT code, 2 runs (20 atoms): 56 to 99 s each on 16 vCPUs (AMD EPYC, Intel Xeon).", "r²SCAN, HSE06, dielectric-dependent hybrid and spin–orbit levels of a strained layer in the DFT code, 2 runs (20 atoms): 61 to 142 s each on 16 vCPUs (Intel Xeon).", "r²SCAN relaxation of the superlattice (120 atoms): 63 s on 16 vCPUs (AMD EPYC)."]}